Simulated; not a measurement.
{"formula": "Mo4ZnAlC2", "space_group": "P-6m2", "property": "Bader charges", "method": {"name": "r²SCAN, with Bader's analysis of the density", "program": "our DFT code", "known_error": "In our tests on over 100 crystals, our DFT code's and VASP's mean charges of an element differed by 0.01 e in the median, and by about 0.3 e at most, in perchlorates, where our DFT code's match a calculation with all the electrons."}, "notes": ["Sites are numbered by element in the order of the structure's list, and are given only where an element's atoms differ by 0.05 e or more.", "A Bader charge is not an oxidation state: in a salt it's usually smaller, and in an alloy it also counts how the atoms share the space.", "Our own script averages the atoms' charges, and gives any maximum of the density on a bond between two like atoms of a non-metal or metalloid to those atoms.", "Electrons between the atoms, as in an electride, count as an atom's unless the density has a maximum there."], "structure": {"cell": {"a": 3.024, "c": 13.348}, "sites": [["Mo", "2g", 0, 0, 0.3388], ["Mo", "2h", "1/3", "2/3", 0.1622], ["Zn", "1a", 0, 0, 0], ["Al", "1d", "1/3", "2/3", 0.5], ["C", "2i", "2/3", "1/3", 0.2491]], "relaxed_in": "r²SCAN", "starting_structure": "a calculated one from the Open Quantum Materials Database"}, "values": {"mean_charges_e": {"Mo": 0.61, "Zn": -0.17, "Al": 0.65, "C": -1.46}, "charges_of_unlike_sites_e": {"Mo1": 0.39, "Mo2": 0.82}, "mean_basin_volumes_Å3": {"Mo": 15.0, "Zn": 15.4, "Al": 12.4, "C": 9.0}}, "ground_state": {"method": "r²SCAN", "program": "our DFT code", "energy_above_hull_meV_per_atom": 97, "magnetic_order": "none"}, "run_times": {"this_property": ["Our DFT code, r²SCAN single point with Bader charges (8 atoms, 1,024 k-points): 48 s on 4 vCPUs (AMD EPYC)."]}}